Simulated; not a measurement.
{"formula": "Ga8O5(BO4)(BO3)3", "space_group": "Cm", "property": "electronic permittivity and Born charges", "method": {"name": "HSE06 perturbation theory, with the ions held, on the structure from r²SCAN", "program": "dft", "known_error": "In our tests of HSE06 on 19 crystals without moments, the electronic permittivity was typically 2% from the measured one, and at worst 35% too low."}, "notes": ["The indices and the reflectance, at normal incidence, hold well below the gap and above the vibrations, and the polarisability is by Clausius and Mossotti's relation. A single permittivity is a mean over directions, and the single index and the reflectance follow from the mean electronic permittivity. The principal indices are listed lowest first, and the birefringence is their spread.", "Tensors have x along a and y in the plane of a and b, and a Born tensor is that of the atom at its site's listed position, with a row for each direction of the field. An element's sites are numbered in the structure's order.", "The structure's stability wasn't tested in HSE06.", "The remaining notes are on the crystal's structure and ground state.", "The gap in r²SCAN is typically 20 to 30% too narrow, by our tests."], "caution": "The crystal's structure or ground state is in some doubt; see the notes after the results.", "values": {"electronic_permittivity": 2.9, "refractive_index": 1.7, "principal_refractive_indices": [1.675, 1.694, 1.741], "birefringence": 0.066, "reflectance_below_the_gap": 0.068, "electronic_polarisability_Å3_per_formula_unit": 31.4, "electronic_permittivity_tensor": [[2.85, 0, 0.03], [0, 3.03, 0], [0.03, 0, 2.82]], "born_charges_e": [{"site": "Ga1", "mean": 2.91, "tensor": [[2.88, 0, 0.28], [0, 3.06, 0], [0.39, 0, 2.79]]}, {"site": "Ga2", "mean": 2.94, "tensor": [[2.93, 0, 0.32], [0, 2.96, 0], [0.46, 0, 2.94]]}, {"site": "Ga3", "mean": 3.1, "tensor": [[3.37, 0, -0.56], [0, 2.99, 0], [-0.46, 0, 2.95]]}, {"site": "Ga4", "mean": 2.94, "tensor": [[2.81, 0, -0.2], [0, 2.87, 0], [-0.21, 0, 3.14]]}, {"site": "Ga5", "mean": 3.16, "tensor": [[3.25, -0.11, -0.03], [0.04, 3.34, -0.07], [-0.14, -0.12, 2.88]]}, {"site": "Ga6", "mean": 3.25, "tensor": [[3.08, 0.17, 0.1], [0.11, 3.38, 0.01], [0.27, 0.05, 3.3]]}, {"site": "B1", "mean": 2.63, "tensor": [[2.76, 0, 0.19], [0, 2.68, 0], [-0.59, 0, 2.45]]}, {"site": "B2", "mean": 2.22, "tensor": [[1.52, 0, 1.17], [0, 3.05, 0], [1.14, 0, 2.08]]}, {"site": "B3", "mean": 2.28, "tensor": [[2.02, 0, 1.28], [0, 3.05, 0], [1.24, 0, 1.76]]}, {"site": "B4", "mean": 2.3, "tensor": [[1.37, 0, -1.1], [0, 3.05, 0], [-1.22, 0, 2.47]]}, {"site": "O1", "mean": -1.66, "tensor": [[-2.3, 0, -0.51], [0, -1.15, 0], [-0.16, 0, -1.52]]}, {"site": "O2", "mean": -2.03, "tensor": [[-1.91, 0, 0.2], [0, -1.89, 0], [0.12, 0, -2.28]]}, {"site": "O3", "mean": -2.0, "tensor": [[-1.71, 0, 0.17], [0, -1.87, 0], [0.13, 0, -2.43]]}, {"site": "O4", "mean": -1.96, "tensor": [[-2.32, 0, 0.77], [0, -1.78, 0], [0.95, 0, -1.79]]}, {"site": "O5", "mean": -1.89, "tensor": [[-1.95, 0, -1.07], [0, -1.74, 0], [-1.04, 0, -1.97]]}, {"site": "O6", "mean": -1.87, "tensor": [[-1.72, 0, -1.04], [0, -1.76, 0], [-0.95, 0, -2.12]]}, {"site": "O7", "mean": -1.95, "tensor": [[-1.7, 0, 0.89], [0, -1.68, 0], [0.81, 0, -2.45]]}, {"site": "O8", "mean": -1.94, "tensor": [[-1.59, 0, 0.55], [0, -2.02, 0], [0.47, 0, -2.23]]}, {"site": "O9", "mean": -1.94, "tensor": [[-2.15, 0, -0.44], [0, -1.96, 0], [-0.33, 0, -1.71]]}, {"site": "O10", "mean": -1.88, "tensor": [[-2.37, 0, -0.37], [0, -1.05, 0], [-0.4, 0, -2.23]]}, {"site": "O11", "mean": -1.85, "tensor": [[-1.49, 0.51, -0.57], [0.58, -2.57, 0.19], [-0.61, 0.18, -1.49]]}, {"site": "O12", "mean": -1.89, "tensor": [[-1.56, 0.11, 0.59], [0.1, -2.59, -0.64], [0.63, -0.62, -1.53]]}, {"site": "O13", "mean": -1.89, "tensor": [[-1.57, -0.28, 0.27], [-0.22, -2.41, -0.65], [0.39, -0.57, -1.69]]}, {"site": "O14", "mean": -1.88, "tensor": [[-1.69, 0.07, -0.63], [0.17, -2.55, 0.41], [-0.71, 0.32, -1.4]]}]}, "structure": {"cell": {"a": 15.157, "b": 5.738, "c": 10.84, "beta": 134.01}, "sites": [["Ga", "2a", 0, 0, 0], ["Ga", "2a", 0.014, 0, 0.5555], ["Ga", "2a", 0.1478, 0, 0.4558], ["Ga", "2a", 0.8184, 0, 0.1646], ["Ga", "4b", 0.2423, 0.2491, 0.3237], ["Ga", "4b", 0.2455, 0.2474, 0.8314], ["B", "2a", 0.2048, 0, 0.0426], ["B", "2a", 0.4914, 0, 0.0368], ["B", "2a", 0.4916, 0, 0.5978], ["B", "2a", 0.7285, 0, 0.5608], ["O", "2a", 0.0735, 0, 0.9248], ["O", "2a", 0.127, 0, 0.245], ["O", "2a", 0.1935, 0, 0.6727], ["O", "2a", 0.2475, 0, 0.9548], ["O", "2a", 0.3659, 0, 0.478], ["O", "2a", 0.6141, 0, 0.1747], ["O", "2a", 0.7501, 0, 0.7058], ["O", "2a", 0.7858, 0, 0.9693], ["O", "2a", 0.8491, 0, 0.4249], ["O", "2a", 0.9879, 0, 0.3558], ["O", "4b", 0.0581, 0.2953, 0.66], ["O", "4b", 0.2178, 0.2927, 0.4862], ["O", "4b", 0.2584, 0.2127, 0.162], ["O", "4b", 0.4263, 0.2079, 0.9642]], "relaxed_in": "r²SCAN", "starting_structure": "a calculated one from the Materials Project"}, "ground_state": {"method": "r²SCAN", "program": "dft", "energy_above_hull_meV_per_atom": 31, "magnetic_order": "none"}, "notes_on_the_results": {"notes": ["The remaining notes are on the crystal's structure and ground state.", "Learned potentials relaxed some other structures of this formula and put them higher, and DFT didn't calculate them, so one may still be lower."]}, "run_times": {"this_property": ["HSE06 single point (30 atoms, 12 k-points): 32 s on 16 vCPUs (Intel Xeon).", "HSE06 DFPT permittivity and Born charges with their ground state (30 atoms, 12 k-points, further k-points of its own for the field's response): 3.5 min on 16 vCPUs (Intel Xeon).", "Together these used 65 vCPU-minutes."]}}